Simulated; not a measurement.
{"formula": "Sr4CdZn", "space_group": "P4/mmm", "property": "Bader charges", "method": {"name": "r²SCAN, with Bader's analysis of the density", "program": "our DFT code", "known_error": "In our tests on over 100 crystals, our DFT code's and VASP's mean charges of an element differed by 0.01 e in the median, and by about 0.3 e at most, in perchlorates, where our DFT code's match a calculation with all the electrons."}, "notes": ["A Bader charge is not an oxidation state: in a salt it's usually smaller, and in an alloy it also counts how the atoms share the space.", "Our own script averages the atoms' charges, and gives any maximum of the density on a bond between two like atoms of a non-metal or metalloid to those atoms.", "Electrons between the atoms, as in an electride, count as an atom's unless the density has a maximum there."], "structure": {"cell": {"a": 4.016, "c": 14.489}, "sites": [["Sr", "2g", 0, 0, 0.372], ["Sr", "2h", 0.5, 0.5, 0.1371], ["Cd", "1a", 0, 0, 0], ["Zn", "1d", 0.5, 0.5, 0.5]], "relaxed_in": "r²SCAN", "starting_structure": "a calculated one from the Open Quantum Materials Database"}, "values": {"mean_charges_e": {"Sr": 0.98, "Cd": -1.96, "Zn": -1.96}, "mean_basin_volumes_Å3": {"Sr": 31.0, "Cd": 57.0, "Zn": 52.8}}, "ground_state": {"method": "r²SCAN", "program": "our DFT code", "energy_above_hull_meV_per_atom": 7, "magnetic_order": "none"}, "run_times": {"this_property": ["Our DFT code, r²SCAN single point with Bader charges (6 atoms, 392 k-points): 27 s on 4 vCPUs (Intel Xeon)."]}}